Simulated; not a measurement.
{"title": "HF breaking the Si–O back bond of (*O)₃Si(OH), on amorphous SiO₂ with 2.1 OSiMe₃ and 2.1 OH per nm², at site 2", "sort": "cleavage of a back bond", "process": "chemical etching, by neutral molecules or atoms in a vacuum, with no ions, light or solvent", "equation": "(*O)₃Si(OH) + HF(g) → (*O)₂SiF(OH) + *OH", "notation": "A star marks an atom that is bound to the rest of the solid, a dot a dangling bond, and (g) one molecule or atom in the gas.", "surface": "amorphous SiO₂ with 2.1 OSiMe₃ and 2.1 OH per nm². The values are those of this slab's site 2 alone, and a glass's other sites can differ widely, even with the same formula.", "molecules": ["HF, hydrogen fluoride"], "series": [{"series": "A molecule breaks one of a surface atom's bonds (the proton's relay: none; the surface: amorphous SiO₂ with 2.1 OSiMe₃ and 2.1 OH per nm²; the site: 2; the bond: to *O (a back bond); the atom's end groups: (OH); the atom's bonds to the solid: 3)", "what_changes": "the etchant", "here": "HF"}, {"series": "A molecule breaks one of a surface atom's bonds (the etchant: HF; the surface: amorphous SiO₂ with 2.1 OSiMe₃ and 2.1 OH per nm²; the site: 2; the bond: to *O (a back bond); the atom's end groups: (OH); the atom's bonds to the solid: 3)", "what_changes": "the proton's relay", "here": "none"}, {"series": "A molecule breaks one of a surface atom's bonds (the etchant: HF; the proton's relay: none; the atom's end groups: (OH); the atom's bonds to the solid: 3; the kind of bond: one to the solid)", "what_changes": "the surface and its site, and where an atom has unlike bonds the one that breaks", "here": "amorphous SiO₂ with 2.1 OSiMe₃ and 2.1 OH per nm²; site 2; (*O)₃Si(OH); bond to *O (a back bond)"}], "method": {"slab": "The slab was cut from a glass that the learned potential PET-MAD-S 1.6 quenched from the melt, and that r²SCAN+rVV10 relaxed to zero stress. Its lower part is held, and the cut bonds there are capped with H or OH. That potential chose which silanols to condense, and annealed the top, and r²SCAN+rVV10 then chose among several forms. SiMe₃ took the place of H in half of the silanols. For this record DFT relaxed all but the 34 held atoms of the slab's 137 (Si₃₂C₉H₃₆O₆₀), in a periodic cell of 12.05 by 12.04 Å at 91° (1.45 nm²) that is 27.5 Å high. The cell's sides and the held atoms' places were set beforehand, with our DFT code, another plane-wave PAW code.", "dft": "Plane-wave PAW DFT in VASP 6.6.1, with a cutoff of 500 eV, the Γ point alone, Gaussian smearing of 0.01 eV and a dipole correction. Each gas is one molecule in a box, at the same cutoff. The PAW datasets are VASP's C_GW_new, F_GW_new, H_GW, O_GW_new and Si, whose projectors are applied in real space on slabs. Structures were converged on r²SCAN+rVV10's own forces, to 0.03 eV/Å unless a doubt says otherwise, by our optimiser, in which a learned potential only chooses the next point. Each energy is then a single point from a fresh start, with its total moment held at a whole number. Where a closed shell on a slab had orbitals that polarise easily, or a narrow gap, a start with opposed moments was tried too, and a triplet if that won, if the gap was narrow or, in r²SCAN+rVV10, if one atom had filled and empty levels close together. A molecule with a small gap was tried at other total moments. Other methods began from r²SCAN+rVV10's moments, and on a slab kept an open shell's total. The lowest state is given, and that search can miss a lower one. The values in HSE06-D3(BJ), rev-vdW-DF2 and RPBE are such single points on r²SCAN+rVV10's structures, and not those methods' own minima or saddles. RPBE has no dispersion term, so can put a state that dispersion binds, as it does a large adsorbed molecule, far too high. Short launches in RPBE start each run, seed its spins, and print the charges of r²SCAN+rVV10's orbitals, which they then hold still. Their energies and forces, of which VASP can warn, aren't used. HSE06's exact exchange is on VASP's coarser grid (PRECFOCK = Fast), which by an estimate puts about 1% of such cases off by 0.02 to 0.05 eV, or over 10% of a small value.", "search": "Paths were searched with the potential PET-MAD (PET-MAD-S 1.6, learned from r²SCAN without spin), with D3(BJ) added. From 3 choices of reacting atoms it relaxed 111 poses with the bonds half made, tried to climb from 17 of them to saddles, and drove the bonds from 10 other starts, and found 27 paths, repeats included. 5 of the lowest paths were then tried in DFT. The record gives one that runs downhill from the gas if there is one, and otherwise the lowest, preferring those without side reactions. Each saddle has a negative curvature in DFT, and was followed down on both sides. A lower path, or another reaction altogether, may exist. Any barrier between the gas and the path's start wasn't searched for in DFT. Beside those counts, a second search from 32 new starts, with another learned potential, offered DFT two further paths. The path that is given came from it. The lowest product was also sought by a second search, from new starts. DFT also relaxed an adsorbed form that an earlier search had met on this surface, for this step or another. That gave the adsorbed complex.", "clusters": "A value “on a cluster” is the slab's in HSE06-D3(BJ), plus the named method's less HSE06-D3(BJ)'s on H7FO4Si2, which is cut from each structure around the reacting atoms, with H on its 5 cut bonds. A gas is its own cluster. Those runs are PySCF's, all-electron and scalar-relativistic (X2C), with density fitting and no counterpoise correction. The functionals are in x2c-TZVPPall with added diffuse functions, and the VV10 and rVV10 terms are evaluated on densities that were converged without them. CCSD(T) is on restricted Hartree–Fock orbitals in x2c-TZVPPall, with a frozen core, and without the empty natural orbitals that MP2 and HSE06 hardly fill. MP2 adds those orbitals and the step to x2c-QZVPPall with diffuse functions, without extrapolating. Whatever the cluster leaves out, such as most of a molecule's binding by dispersion, stays the hybrid's. As a test of the cut, the change from r²SCAN+rVV10 to HSE06-D3(BJ) in the reaction energy differs by 0.03 eV between cluster and slab, or 7% of that value. In six steps of deposition, ωB97M-V's values on a cluster lay a mean 0.07 eV (6%) from its values on the whole slab in our DFT code, mostly binding more, and 0.19 eV (25%) for one adsorption.", "zero_point_terms": "They are harmonic, from the vibrations of 9 atoms at and around the reacting bonds, with all the others held. DFT's are from central differences of 0.03 Å, which soften the turning of an X–H, so that a free H₂'s or HF's reads up to about 200i cm⁻¹. "}, "known_errors": ["Where 17 saddles from the same search were set against experiments, mostly for small molecules on silicon and metals, r²SCAN+rVV10's energy from the gas was off by 0.38 eV on average (70% of their mean size), and too low in 16. Against seven measured activation energies of eliminations from silanes, halodisilanes and germanes in the gas, r²SCAN+rVV10 with zero-point terms was off by 0.18 eV on average (8%), and missed our mark on the changes between like reactions (0.28 eV off, or about 100% of their mean size). On those molecules ωB97M-V (7%) and CCSD(T) (5%) met our marks. The highest step of one atom's removal didn't predict the measured activation energies of eight whole etches of Si and SiO₂, and missed our mark. Three of those, all by halogens or their atoms, had a stage for which no path to a stable product was found, and the other five were off by 0.8 eV on average (about 80%). These checks, and any counts of repeated searches, are from calculations in our DFT code, another code. The quickest 26 of 28 steps that were searched afresh in both codes had the same sort of outcome, though in one a search found only a part of the path. Their r²SCAN+rVV10 barriers and other energies differed by a mean 0.018 eV (under 2%), and by at most 0.05 eV but for two reaction energies (0.13 and 0.28 eV), whose searches probably found different products. The other 2 weren't compared.", "In a random 44 steps with a whole barrier, a harder search from another seed moved that by a mean 0.04 eV (3%), and lowered no highest saddle by over 0.05 eV, but in two it found only a barrier 0.3 or 0.5 eV (5 or 48%) higher. Of eight with a partial or stray path, it lowered one by 1.05 eV (75% of those barriers' mean). Of 11 with no barrier, it gave a saddle in one. ", "Energies are electronic ones, extrapolated to no smearing, with no zero-point, thermal or entropy terms and no spin–orbit coupling. They hold for this slab and coverage, and the slab's size wasn't varied for this case."], "doubts": ["This is one patch of 1.5 nm² of one glass, whose sites differ from each other and from other patches'. It has strained small rings, and hollows about 5 Å deep."], "reacting_bonds": {"mechanism_searched": "The reacting Si atom gains F, and the O atom from which it parts gains H.", "site_and_mechanism": "directly", "bonds_to_form": ["Si69–F138", "O77–H139"], "bonds_to_break": ["F138–H139", "Si69–O77"]}, "outcome": "One saddle was found on the path.", "values": [{"quantity": "barrier", "definition": "The energy of the saddle less that of the adsorbed complex. The path itself starts 0.32 eV above the latter, and no barrier between those two was calculated.", "eV": {"r²SCAN+rVV10": 1.51, "CCSD(T) on a cluster": null, "HSE06-D3(BJ)": 1.55, "rev-vdW-DF2": 1.42, "RPBE": 1.56, "ωB97M-V on a cluster": null}, "agreement": "The slab's 3 methods with dispersion span 0.13 eV, or 9% of r²SCAN+rVV10's value.", "zero_point_term_to_add_eV": {"r²SCAN+rVV10": -0.05}}, {"quantity": "saddle's energy from the gas", "definition": "The energy of the saddle less that of the reactants apart. It's negative where the saddle lies below the gas's level.", "eV": {"r²SCAN+rVV10": 0.94, "CCSD(T) on a cluster": 1.2, "HSE06-D3(BJ)": 1.09, "rev-vdW-DF2": 0.93, "RPBE": 1.4, "ωB97M-V on a cluster": 1.08}, "agreement": "The slab's 3 methods with dispersion agree on the sign, and span 0.16 eV, or 17% of r²SCAN+rVV10's value. RPBE, without dispersion, has the same sign as r²SCAN+rVV10.", "zero_point_term_to_add_eV": {"r²SCAN+rVV10": 0.04}}, {"quantity": "reverse barrier", "definition": "The energy of the saddle less that of the path's end.", "eV": {"r²SCAN+rVV10": 0.49, "CCSD(T) on a cluster": 0.58, "HSE06-D3(BJ)": 0.47, "rev-vdW-DF2": 0.39, "RPBE": 0.39, "ωB97M-V on a cluster": 0.54}, "agreement": "The slab's 3 methods with dispersion span 0.10 eV, or 20% of r²SCAN+rVV10's value.", "zero_point_term_to_add_eV": {"r²SCAN+rVV10": -0.08}}, {"quantity": "adsorption energy", "definition": "The energy of the adsorbed complex less that of the reactants apart. It's negative where the gas binds, before it reacts. Only places near the reacting sites were searched.", "eV": {"r²SCAN+rVV10": -0.57, "CCSD(T) on a cluster": null, "HSE06-D3(BJ)": -0.46, "rev-vdW-DF2": -0.48, "RPBE": -0.16, "ωB97M-V on a cluster": null}, "agreement": "The slab's 3 methods with dispersion agree on the sign, and span 0.11 eV, or 19% of r²SCAN+rVV10's value. RPBE, without dispersion, has the same sign as r²SCAN+rVV10.", "zero_point_term_to_add_eV": {"r²SCAN+rVV10": 0.09}}, {"quantity": "reaction energy", "definition": "The energy of the path's end less that of the reactants apart. It's negative where the step releases energy. The product is the minimum in which this path ends, and may not be the lowest.", "eV": {"r²SCAN+rVV10": 0.45, "CCSD(T) on a cluster": 0.62, "HSE06-D3(BJ)": 0.62, "rev-vdW-DF2": 0.55, "RPBE": 1.01, "ωB97M-V on a cluster": 0.54}, "agreement": "The slab's 3 methods with dispersion agree on the sign, and span 0.17 eV, or 38% of r²SCAN+rVV10's value. RPBE, without dispersion, has the same sign as r²SCAN+rVV10.", "zero_point_term_to_add_eV": {"r²SCAN+rVV10": 0.12}}, {"quantity": "reaction energy to the lowest product found", "definition": "The same equation's energy, to the lowest product found, which another step's search on this surface had reached, and DFT relaxed again here. No path to that product was calculated. This case's series take this value. Its route or site: directly. In it O58 is bonded to H139 and Si43; Si69 is bonded to F138, O76, O90 and O77; F138 is bonded to Si69; H139 is bonded to O58.", "eV": {"r²SCAN+rVV10": -1.02, "HSE06-D3(BJ)": -0.87, "rev-vdW-DF2": -0.94, "RPBE": -0.65}, "agreement": "The slab's 3 methods with dispersion agree on the sign, and span 0.15 eV, or 15% of r²SCAN+rVV10's value. RPBE, without dispersion, has the same sign as r²SCAN+rVV10."}], "rate_constants": {"about": "log₁₀ of rates in s⁻¹ over one saddle at one site, by harmonic transition-state theory. Each takes its method's energies, and r²SCAN+rVV10's quantum vibrations of the atoms that the zero-point terms cover, with those under 50 cm⁻¹ raised to that. The spread is that of the methods with dispersion. It isn't the whole error, since tunnelling, other paths, anharmonic motion and the other atoms' entropy are left out. None is given where a barrier is too low for the theory, or from a molecule that the method binds by under 3kT. They haven't been checked against measurements, and aren't rates of growth or etching.", "tables": [{"of": "From the gas over the saddle. It's for a free site and an ideal gas at 1 Torr, and holds while adsorbed molecules mostly desorb again. None is given where they would mostly fill the site.", "rates": [{"celsius": 25, "log10_per_second": {"r²SCAN+rVV10": -13.9, "CCSD(T) on a cluster": -18.4, "HSE06-D3(BJ)": -16.6, "rev-vdW-DF2": -13.9, "RPBE": -21.8, "ωB97M-V on a cluster": -16.3}, "spread_in_decades": 4.5}, {"celsius": 250, "log10_per_second": {"r²SCAN+rVV10": -7.1, "CCSD(T) on a cluster": -9.6, "HSE06-D3(BJ)": -8.6, "rev-vdW-DF2": -7.1, "RPBE": -11.6, "ωB97M-V on a cluster": -8.5}, "spread_in_decades": 2.5}, {"celsius": 600, "log10_per_second": {"r²SCAN+rVV10": -3.5, "CCSD(T) on a cluster": -5.0, "HSE06-D3(BJ)": -4.4, "rev-vdW-DF2": -3.4, "RPBE": -6.1, "ωB97M-V on a cluster": -4.3}, "spread_in_decades": 1.6}]}, {"of": "From the adsorbed complex over the saddle. The molecule can desorb instead, so this doesn't rank gases by how readily they react.", "rates": [{"celsius": 25, "log10_per_second": {"r²SCAN+rVV10": -12.8, "HSE06-D3(BJ)": -13.5, "rev-vdW-DF2": -11.2, "RPBE": null}, "spread_in_decades": 2.3}, {"celsius": 250, "log10_per_second": {"r²SCAN+rVV10": -2.2, "HSE06-D3(BJ)": -2.6, "rev-vdW-DF2": -1.4, "RPBE": null}, "spread_in_decades": 1.2}, {"celsius": 600, "log10_per_second": {"r²SCAN+rVV10": 3.4, "HSE06-D3(BJ)": 3.1, "rev-vdW-DF2": 3.9, "RPBE": null}, "spread_in_decades": 0.8}]}, {"of": "Backwards from the path's end over the saddle.", "rates": [{"celsius": 25, "log10_per_second": {"r²SCAN+rVV10": 5.6, "CCSD(T) on a cluster": 4.0, "HSE06-D3(BJ)": 5.8, "rev-vdW-DF2": 7.2, "RPBE": 7.3, "ωB97M-V on a cluster": 4.7}, "spread_in_decades": 3.2}, {"celsius": 250, "log10_per_second": {"r²SCAN+rVV10": 8.6, "CCSD(T) on a cluster": 7.7, "HSE06-D3(BJ)": 8.7, "rev-vdW-DF2": 9.5, "RPBE": 9.5, "ωB97M-V on a cluster": 8.1}, "spread_in_decades": 1.8}, {"celsius": 600, "log10_per_second": {"r²SCAN+rVV10": 10.2, "CCSD(T) on a cluster": 9.7, "HSE06-D3(BJ)": 10.3, "rev-vdW-DF2": 10.7, "RPBE": 10.8, "ωB97M-V on a cluster": 9.9}, "spread_in_decades": 1.0}]}]}, "notes": ["CCSD(T) on a cluster gave no energy for the adsorbed complex. That calculation wasn't run.", "ωB97M-V on a cluster gave no energy for the adsorbed complex. That calculation wasn't run."], "states": {"about": "All of these are r²SCAN+rVV10's, unless a key names another method. An atom's number is its place in the cell, and a bonded neighbour is any atom within about 1.3 times the sum of the covalent radii, which at a saddle can be a mere contact. Energies count from the surface before the step, with any arriving gas far away. An imaginary wavenumber is from DFT's curvature along a direction that the optimiser's model gave, so its size is roughly a lower limit. Stiff vibrations are the harmonic ones above 1300 cm⁻¹, of the atoms around the reacting bonds alone. A slab's gap and edges are those of the whole thin slab at its k-points, surface states and underside included, so they aren't the material's own. Where a molecule has no bound empty level, its LUMO is a state of its box. The dipole is the whole cell's, and is positive where its positive end is on top. Bader's charges are from VASP's smooth valence density, in basins that critic2 found, and in tests lay up to 0.23 e from those of our DFT code (about 6% of Si's, and 10% of H's). ", "in_order": [{"state": "the surface before the step", "is": "a minimum", "lengths_Å": {"Si69–O77": 1.6}, "stiff_vibrations_per_cm": [3728], "bonded_neighbours_Å": {"Si69": "O77 1.60, O76 1.61, O90 1.62, O58 1.65", "O77": "Si69 1.60, Si74 1.61"}, "bader_charges_e": {"Si69": 3.23, "O77": -1.63}, "gap_eV": {"r²SCAN+rVV10": 5.6, "HSE06-D3(BJ)": 6.5}, "band_edges_from_the_vacuum_eV": {"r²SCAN+rVV10": {"highest_filled": -7.0, "lowest_empty": -1.4}, "HSE06-D3(BJ)": {"highest_filled": -7.68, "lowest_empty": -1.18}}, "dipole_e_Å": -0.08, "angles_deg": {"Si69–O77–Si74": 134}}, {"state": "the arriving gas", "is": "a molecule of HF", "lengths_Å": {"F138–H139": 0.92}, "stiff_vibrations_per_cm": [4055], "bonded_neighbours_Å": {"F138": "H139 0.92", "H139": "F138 0.92"}, "bader_charges_e": {"F138": -0.77, "H139": 0.77}, "homo_lumo_gap_eV": {"r²SCAN+rVV10": 9.72, "HSE06-D3(BJ)": 10.73}}, {"state": "the adsorbed complex", "is": "a minimum off the path, the lowest that was found with the gas whole, which may lie at another site", "energy_eV": -0.57, "lengths_Å": {"F138–H139": 0.96, "H139–O92": 1.61, "F138–O92": 2.56}, "stiff_vibrations_per_cm": [3328, 3692], "bonded_neighbours_Å": {"O92": "H93 0.98, Si72 1.64", "F138": "H139 0.96", "H139": "F138 0.96"}, "bader_charges_e": {"O92": -1.5, "F138": -0.84, "H139": 0.79, "sum over the atoms from the gas": -0.05}, "gap_eV": {"r²SCAN+rVV10": 5.67, "HSE06-D3(BJ)": 6.55}, "dipole_e_Å": 0.02}, {"state": "the path's start", "is": "a minimum", "energy_eV": -0.25, "lengths_Å": {"Si69–F138": 3.49, "O77–H139": 1.95, "F138–H139": 0.93, "Si69–O77": 1.62}}, {"state": "the saddle", "is": "a saddle", "energy_eV": 0.94, "lengths_Å": {"Si69–F138": 1.88, "O77–H139": 1.11, "F138–H139": 1.29, "Si69–O77": 1.77}, "angles_deg": {"H139–F138–Si69": 73, "O77–Si69–F138": 73, "F138–H139–O77": 131, "Si69–O77–H139": 81}, "imaginary_wavenumber_per_cm": 554, "stiff_vibrations_per_cm": [2088, 3594], "bonded_neighbours_Å": {"Si69": "O76 1.61, O90 1.63, O58 1.73, O77 1.77, F138 1.88", "O77": "H139 1.11, Si74 1.67, Si69 1.77", "F138": "Si69 1.88", "H139": "O77 1.11"}, "bader_charges_e": {"Si69": 3.24, "O77": -1.56, "F138": -0.8, "H139": 0.69, "sum over the atoms from the gas": -0.12}, "gap_eV": {"r²SCAN+rVV10": 5.6, "HSE06-D3(BJ)": 6.5}, "dipole_e_Å": -0.08}, {"state": "the path's end", "is": "a minimum", "energy_eV": 0.45, "lengths_Å": {"Si69–F138": 1.59, "O77–H139": 0.96, "F138–H139": 2.38, "Si69–O77": 2.66}, "stiff_vibrations_per_cm": [3419, 3801], "bonded_neighbours_Å": {"Si69": "F138 1.59, O90 1.62, O76 1.62, O58 1.65", "O77": "H139 0.96, Si74 1.63", "F138": "Si69 1.59", "H139": "O77 0.96"}, "bader_charges_e": {"Si69": 3.24, "O77": -1.46, "F138": -0.85, "H139": 0.66, "sum over the atoms from the gas": -0.19}, "gap_eV": {"r²SCAN+rVV10": 5.6, "HSE06-D3(BJ)": 6.5}, "dipole_e_Å": -0.02}]}, "structures": {"about": "Positions in Å of the reacting groups and the atoms that hold them, with the vacuum along +z. The minima and saddles are r²SCAN+rVV10's. The slab is periodic in its plane, so two bonded atoms may be printed a cell apart.", "the path's start": "O58 5.86 11.32 12.72; Si69 5.97 11.19 14.35; Si74 7.16 13.88 14.85; O76 4.57 10.66 14.93; O77 6.10 12.66 15.01; O90 7.13 10.16 14.81; F138 6.92 11.93 17.63; H139 6.45 12.21 16.87", "the saddle": "O58 5.96 11.28 12.87; Si69 6.08 11.04 14.58; Si74 7.16 13.94 14.79; O76 4.58 10.58 14.93; O77 5.99 12.77 14.94; O90 7.32 9.97 14.63; F138 6.36 11.22 16.43; H139 6.06 12.38 15.98", "the path's end": "O58 6.10 11.15 12.94; Si69 6.13 10.66 14.52; Si74 6.95 14.06 14.70; O76 4.58 10.73 14.99; O77 5.54 13.25 14.61; O90 6.78 9.18 14.65; F138 6.90 11.36 15.71; H139 5.14 12.94 15.43"}, "run_times": ["search for the lowest product with the learned potential PET-MAD and D3(BJ) (139 atoms): 1,090 s on 16 vCPUs (AMD EPYC).", "search for the step's paths with the learned potential PET-MAD and D3(BJ) (139 atoms): 2,299 s on 16 vCPUs (AMD EPYC).", "starts for a second search with the learned potential PET-MAD and D3(BJ) (139 atoms): 496 s on 8 vCPUs (AMD EPYC).", "searches for saddles and their ends with a learned potential, and not DFT (139 atoms): 40 s on one shared H100.", "single points on a second search's paths with the learned potential PET-MAD and D3(BJ) (139 atoms): 146 s on 4 vCPUs (Intel Xeon).", "first guesses at the step's saddles with the learned potential PET-MAD and D3(BJ) (139 atoms): 651 s on 16 vCPUs (AMD EPYC).", "relaxations with a learned potential, and not DFT (139 atoms): 56 s on one shared H100.", "checks of the proposed structures with the learned potential PET-MAD and D3(BJ) (139 atoms): 43 s on 8 vCPUs (AMD EPYC).", "single points of a molecule or a capped cluster in HSE06-D3(BJ), ωB97M-V, r²SCAN+rVV10, in a triple-zeta basis, in PySCF, 4 runs (2 to 14 atoms): 10 to 95 s each on 8 vCPUs (AMD EPYC).", "CCSD(T) of a molecule or a capped cluster in a triple-zeta basis, with MP2 in a quadruple-zeta one, in PySCF, 2 runs (2 to 12 atoms): 10 to 173 s each on 8 vCPUs (AMD EPYC).", "CCSD(T) of a molecule or a capped cluster in a triple-zeta basis, with MP2 in a quadruple-zeta one, in PySCF, 2 runs (14 atoms): 140 to 168 s each on 16 vCPUs (AMD EPYC)."]}